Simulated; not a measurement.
{"defect": "S in place of O", "place": "5.5 Å into the amorphous HfO₂ from interface 2, monolayer MoS₂ over amorphous HfO₂", "stack": "amorphous HfO₂ on monolayer MoS₂", "series": ["S on the O site of amorphous HfO₂ in a stack of amorphous HfO₂ on monolayer MoS₂, by its depth at interface 2, monolayer MoS₂ over amorphous HfO₂"], "model": "The clean cell has 198 atoms and is 12.7 × 11.0 Å in the plane. It repeats 6 Å of monolayer MoS₂ and 13 Å of amorphous HfO₂, with no vacuum. The periodic stack alternates unstrained monolayer MoS₂ with amorphous HfO₂, whose outermost O atoms are 11 Å apart, across van der Waals gaps. One S atom has a weak bond of 2.9 Å to an exposed Hf. The oxide's faces have 2.9 hydroxyl groups per nm². The oxide was melted and quenched alone, between flat walls, on the learned potential NEP89, and then annealed on the learned potential PET-MAD, while a restraint kept the film from polarising along the normal. This one was chosen from 8 that r²SCAN+rVV10 relaxed, by their energies, gaps, built-in fields and odd coordinations. r²SCAN+rVV10 aged it by keeping whichever of 252 local disturbances lowered it without ordering the glass further, and relaxed its atoms and its period. It is one model of many possible local structures.", "method": "Plane-wave PAW DFT in our DFT code, with waves that fade out about a cutoff of 510 eV and end at 561, the one k-point (¼, ¼, ¼) and 0.01 eV of Gaussian smearing. The meta-GGA r²SCAN and the screened hybrid HSE06 each relaxed all the atoms, at a fixed lattice. In this stack r²SCAN has rVV10 and HSE06 has D3(BJ), and the others have no dispersion. In the model that corrects for periodic images, the sheet has its bulk crystal's permittivities over one layer's spacing, and a further 0.6 Å of vacuum, with smoothed edges, parts it from the insulator on each side. That width was fitted to the far atoms' potentials in 58 charged states of such stacks with glasses, and in five with h-BN. The learned potential PET-MAD, which knows no charge, relaxed 44 starts near this site and proposed 22 forms. Rough neutral single points, and then the relaxed states' orbitals, suggested which charges could be stable with the Fermi level between about -0.9 and 3.7 eV on HSE06's scale below. No charge past ±4 was tried, nor past ±2 in a cell that differs from the clean one only by an O atom or an added H. This case is an exception, as its search went on to +6. r²SCAN relaxed the likeliest forms, and some that were built by rule, with the charge +6, +5, +4, +3, +2, +1 or 0. In each charge that it held, it also relaxed any new form among the lowest two that another learned potential found from those forms and 32 or more distortions. That search had two rounds, whose starts and forms are counted together, repeats included. The second had more and other distortions, and handed up to twice as many forms to r²SCAN. There were also starts with the guest bonded to nearby O atoms, as nitrite, sulfite or selenite, and with any H of its own as a proton beside it. HSE06 relaxed the lowest of them and further starts, with the charge +6, +5, +4, +3, +2, +1 or 0. Each charge's lowest state was then solved again, in every functional, with a free spin and a search for lower electronic states. A charge counts only if it stays at the defect. Its periodic images are removed by this study's own solution of Komsa and Pasquarello's model, with a Gaussian charge and a fitted dipole between layers of calculated permittivity, lined up at the far atoms. As a check, HSE06 relaxed each state again in a cell of twice the area, without that search. A layer's band edges are calculated apart, in the same functional on a k-mesh, and lined up by the potential at its inner atoms. They are the bulk material's, and lack a thin layer's confinement, though a monolayer's are those of the lone sheet. A crystal's have r²SCAN's shift from spin–orbit coupling, which nothing else has, and a glass's lie in the tails of its bands. No energy has vibrations or temperature.", "known_errors": "Against 10 measured levels of dangling bonds at Si and SiC under SiO₂, HSE06 was 0.58 eV off on average (28% of the gap). That failed our check, as it did no better between like cases than predicting no change. On Si its +1/0 levels were on average 0.31 eV too low (28%), and its 0/−1 levels 0.13 eV too high (12%). On SiC those of a C adatom over a second-layer C, which may not be the measured centre, were 2.01 eV too high (62%). Against 46 measured levels of main-group defects in bulk crystals, placed in the middle of such stacks' channels, HSE06 gave a value for 43, and was 0.13 eV off on average (7% of the gap). That missed our marks, but beat predicting no change between like cases. Against 24 measured levels of transition metals placed likewise, HSE06 was 0.18 eV off on average (13% of the gap). That passed our check. Against 9 measured levels in insulators, which are less surely assigned, HSE06 gave a value for 7, and was 0.54 eV off on average (8% of the insulator's calculated gap), mostly too low. That missed our marks, but beat predicting no change between like cases. Against 36 measured valence offsets at insulators, HSE06 was 0.73 eV off on average (36% of their size), mostly too low. That missed our marks, but beat predicting no change between like cases. HSE06's isotropic hyperfine couplings were a median of 22% from 9 measured ones. That missed our marks, but beat predicting no change between like cases. A 4×4 k-mesh moved r²SCAN's formation energies of seven defects by up to 0.03 eV (about 1%) in a stack on Si that is 12 Å wide, and a Si vacancy's by 0.18 eV (about 5%) in one of 11 Å. The search for forms had one round unless the method says two, and it can miss a lower one, above all in a glass. After one round, a harder search put some charge over 0.1 eV lower in r²SCAN in 18 of 70 random defects, by 0.55 eV on average (19% of those formation energies) and up to 1.3. After two, a third round did so in 8 of 50 others, by 0.47 eV on average (23% of those formation energies) and up to 1.0. A state with fewer than two unpaired electrons had our DFT code's light search for lower electronic states, and its standard one lowered none of 180 such states. In 139 defects, VASP's r²SCAN levels on the same structures differed by 0.02 eV on average (0.8% of the first layer's HSE06 gap).", "notes": ["In HSE06 these atoms have left their sites in the clean stack, by up to 1.8 Å: in charge +6, S199 and O134. The energies and levels of such a charge include that rearrangement.", "In charge +6, +4, +2 and +1 the atoms ended in different forms in HSE06 and r²SCAN, so part of their difference is one of structure.", "In HSE06's charge +6, +4 and +2 the atoms that have moved or rebonded reach nearly or right across the cell, so that form may need its own periodic images. ", "The defect may have further levels in its own layer's wider gap, since a charge whose orbital lies in the bands of monolayer MoS₂ can't be kept on it here.", "In charge +4 it lies 6.7 Å into the amorphous HfO₂ from interface 2, monolayer MoS₂ over amorphous HfO₂.", "In charge +2 it lies 6.6 Å into the amorphous HfO₂ from interface 1, monolayer MoS₂ under amorphous HfO₂.", "At a level outside the gap of monolayer MoS₂, one of the two charges would in time give its carrier to those bands. It stays at the defect here, since this thin cell's gap is wider or its own atoms hold it."], "conventions": "Edges, levels and orbitals count from each functional's own valence edge of monolayer MoS₂, where that layer comes nearest to the defect. A formation energy has the Fermi level there, and exchanges atoms with orthorhombic S₈ and O₂ molecules. A solid element has its r²SCAN structure, a dense k-mesh, and no spin unless it's Cr, Mn, Fe, Co or Ni. Atoms keep their numbers in the clean stack. The near atoms' places count from the defect's centre, with z across the layers. Each is at its periodic image nearest that, so a bond may cross the cell's edge. An IAO charge is an atom's charge in our DFT code's intrinsic atomic orbitals. A distortion leaves out any shift of the whole sheet against the film.", "the_site_in_the_clean_stack_in_HSE06": {"atoms": [{"atom": "O188", "bonds_angstrom": ["Hf 1.929", "Hf 2.045", "Hf 2.247"], "bond_angles_degrees": [104.8, 106.9, 148.2], "iao_charge": -0.7}]}, "band_edges_eV": {"HSE06": {"monolayer MoS₂": {"valence": 0.0, "conduction": 2.12}, "amorphous HfO₂": {"valence": -0.87, "conduction": 4.68}}, "HISS": {"monolayer MoS₂": {"valence": 0.0, "conduction": 2.14}, "amorphous HfO₂": {"valence": -1.3, "conduction": 5.06}}, "TASK": {"monolayer MoS₂": {"valence": 0.0, "conduction": 1.76}, "amorphous HfO₂": {"valence": -0.39, "conduction": 4.93}}, "r²SCAN": {"monolayer MoS₂": {"valence": 0.0, "conduction": 1.73}, "amorphous HfO₂": {"valence": -0.47, "conduction": 3.95}}}, "lowest held charges as the Fermi level rises through the gap of monolayer MoS₂": {"HSE06": ["+6", "+4", "+2", "0"], "HISS": ["+6", "+4", "+2", "0"], "TASK": ["+6", "+4", "+2", "0"], "r²SCAN": ["+6", "+4", "+2", "0"]}, "charge_transition_levels": [{"charges": "+6/+4", "against monolayer MoS₂": {"in the gap": ["HSE06", "HISS", "TASK", "r²SCAN"]}, "in_HSE06": {"both_charges_can_be_the_lowest": true, "mass_weighted_distortion_angstrom_root_u": 29.8, "note": "The two charges differ in their bonds, so the distortion and any relaxation energy include that rebonding, which may have a barrier.", "from the edges of monolayer MoS₂, eV": {"under_conduction": 1.21}, "from the edges of amorphous HfO₂, eV": {"over_valence": 1.78, "under_conduction": 3.78}}}, {"charges": "+4/+3", "eV": {"HSE06": 1.93, "HISS": 2.09, "TASK": 1.59, "r²SCAN": 1.02}, "against monolayer MoS₂": {"in the gap": ["HSE06", "HISS", "TASK", "r²SCAN"]}, "in_HSE06": {"both_charges_can_be_the_lowest": false, "mass_weighted_distortion_angstrom_root_u": 15.8, "note": "The two charges differ in their bonds, so the distortion and any relaxation energy include that rebonding, which may have a barrier.", "from the edges of monolayer MoS₂, eV": {"over_valence": 1.93, "under_conduction": 0.19}, "from the edges of amorphous HfO₂, eV": {"over_valence": 2.8, "under_conduction": 2.75}}}, {"charges": "+4/+2", "eV": {"HSE06": 1.34, "HISS": 1.47, "TASK": 1.03, "r²SCAN": 0.79}, "against monolayer MoS₂": {"in the gap": ["HSE06", "HISS", "TASK", "r²SCAN"]}, "in_HSE06": {"both_charges_can_be_the_lowest": true, "mass_weighted_distortion_angstrom_root_u": 18.2, "note": "The two charges differ in their bonds, so the distortion and any relaxation energy include that rebonding, which may have a barrier.", "from the edges of monolayer MoS₂, eV": {"over_valence": 1.34, "under_conduction": 0.78}, "from the edges of amorphous HfO₂, eV": {"over_valence": 2.21, "under_conduction": 3.35}}}, {"charges": "+3/+2", "eV": {"HSE06": 0.74, "HISS": 0.85, "TASK": 0.46, "r²SCAN": 0.56}, "against monolayer MoS₂": {"in the gap": ["HSE06", "HISS", "TASK", "r²SCAN"]}, "in_HSE06": {"both_charges_can_be_the_lowest": false, "mass_weighted_distortion_angstrom_root_u": 22.6, "note": "The two charges differ in their bonds, so the distortion and any relaxation energy include that rebonding, which may have a barrier.", "from the edges of monolayer MoS₂, eV": {"over_valence": 0.74, "under_conduction": 1.38}, "from the edges of amorphous HfO₂, eV": {"over_valence": 1.62, "under_conduction": 3.94}, "at the fixed atoms of charge +3": {"vertical_level_eV": 2.15, "relaxation_energy_eV": 1.41}}}, {"charges": "+2/+1", "eV": {"HSE06": 2.42, "HISS": 2.6, "TASK": 2.31, "r²SCAN": 1.83}, "against monolayer MoS₂": {"over the conduction edge": ["HSE06", "HISS", "TASK", "r²SCAN"]}, "in_HSE06": {"both_charges_can_be_the_lowest": false, "mass_weighted_distortion_angstrom_root_u": 25.6, "note": "The two charges differ in their bonds, so the distortion and any relaxation energy include that rebonding, which may have a barrier.", "from the edges of monolayer MoS₂, eV": {"over_valence": 2.42, "under_conduction": -0.3}, "from the edges of amorphous HfO₂, eV": {"over_valence": 3.29, "under_conduction": 2.26}}}, {"charges": "+2/0", "eV": {"HSE06": 1.78, "HISS": 1.92, "TASK": 1.55, "r²SCAN": 1.4}, "against monolayer MoS₂": {"in the gap": ["HSE06", "HISS", "TASK", "r²SCAN"]}, "in_HSE06": {"both_charges_can_be_the_lowest": true, "mass_weighted_distortion_angstrom_root_u": 28.3, "note": "The two charges differ in their bonds, so the distortion and any relaxation energy include that rebonding, which may have a barrier.", "from the edges of monolayer MoS₂, eV": {"over_valence": 1.78}, "from the edges of amorphous HfO₂, eV": {"over_valence": 2.65, "under_conduction": 2.9}}}, {"charges": "+1/0", "eV": {"HSE06": 1.14, "HISS": 1.24, "TASK": 0.79, "r²SCAN": 0.96}, "against monolayer MoS₂": {"in the gap": ["HSE06", "HISS", "TASK", "r²SCAN"]}, "in_HSE06": {"both_charges_can_be_the_lowest": false, "mass_weighted_distortion_angstrom_root_u": 6.3, "note": "The two charges differ in their bonds, so the distortion and any relaxation energy include that rebonding, which may have a barrier.", "from the edges of monolayer MoS₂, eV": {"over_valence": 1.14}, "from the edges of amorphous HfO₂, eV": {"over_valence": 2.02, "under_conduction": 3.54}, "at the fixed atoms of charge 0": {"vertical_level_eV": 0.07, "relaxation_energy_eV": 1.08}, "eV in a cell of twice the area": 1.16}}], "U = E(q+1) + E(q−1) − 2E(q), in eV, by q": {"+3": {"HSE06": -1.19, "HISS": -1.24, "TASK": -1.13, "r²SCAN": -0.47}, "+2": {"HSE06": 1.68, "HISS": 1.75, "TASK": 1.85, "r²SCAN": 1.28}, "+1": {"HSE06": -1.28, "HISS": -1.36, "TASK": -1.53, "r²SCAN": -0.88}}, "charge_states": [{"charge": "+6", "formation_energy_eV": {"HSE06": -3.78, "HISS": -3.98}, "in_HSE06": {"net_spin_moment_mu_B": 0, "atoms": [{"atom": "S199", "bonds_angstrom": {"O134": 1.486, "O103": 1.534, "O142": 1.548}, "bond_angles_degrees": [100.3, 101.9, 106.1], "iao_charge": 1.73}, {"atom": "Hf50", "bonds_angstrom": {"O179": 2.015, "O152": 2.035, "O107": 2.083, "O151": 2.089, "O106": 2.107, "O118": 2.194}, "iao_charge": 1.53, "iao_charge_in_the_clean_stack": 1.5}, {"atom": "O134", "bonds_angstrom": {"S199": 1.486, "Hf49": 2.07}, "bond_angles_degrees": [143.1], "iao_charge": -0.79, "iao_charge_in_the_clean_stack": -0.8}, {"atom": "Hf51", "bonds_angstrom": {"O112": 1.939, "O176": 2.034, "O163": 2.048, "O179": 2.106, "O96": 2.146, "O111": 2.15}, "iao_charge": 1.52, "iao_charge_in_the_clean_stack": 1.52}, {"atom": "Hf54", "bonds_angstrom": {"O112": 1.893, "O169": 2.021, "O102": 2.046, "O118": 2.231, "O172": 2.252, "O105": 2.265}, "iao_charge": 1.55, "iao_charge_in_the_clean_stack": 1.54}, {"atom": "Hf59", "bonds_angstrom": {"O99": 1.947, "O167": 2.049, "O120": 2.093, "O113": 2.131, "O132": 2.169, "O155": 2.327}, "iao_charge": 1.61, "iao_charge_in_the_clean_stack": 1.55}, {"atom": "O180", "bonds_angstrom": {"Hf93": 2.028, "Hf56": 2.11, "Hf88": 2.303, "Hf84": 2.406}, "bond_angles_degrees": [91.2, 92.5, 103.8, 107.1, 107.5, 150.0], "iao_charge": -0.76, "iao_charge_in_the_clean_stack": -0.82}, {"atom": "Hf68", "bonds_angstrom": {"O125": 1.991, "O184": 2.017, "O165": 2.043, "O149": 2.116, "O146": 2.157, "O177": 2.439}, "iao_charge": 1.59, "iao_charge_in_the_clean_stack": 1.52}], "new_bonds_angstrom": {"S47–Hf82": 2.89, "Hf54–O105": 2.26, "Hf54–O118": 2.23, "Hf58–O159": 2.36, "Hf64–O119": 2.26, "Hf64–O175": 2.59, "Hf71–O104": 2.11, "Hf71–O111": 2.51, "Hf80–O117": 2.46, "Hf80–O147": 2.42, "Hf80–O171": 2.19, "Hf84–O180": 2.41, "Hf92–O145": 2.51, "Hf93–O130": 2.5, "O103–S199": 1.53, "O134–S199": 1.49, "O142–S199": 1.55}, "broken_bonds_angstrom": {"Hf50–O134": 4.03, "Hf51–O134": 3.64, "Hf54–O134": 3.31, "Hf59–O180": 3.52, "Hf68–O103": 3.18, "Hf71–O107": 3.6, "Hf71–O151": 3.02, "Hf79–O120": 3.25, "Hf80–O112": 3.69, "Hf82–O142": 3.35, "Hf92–O174": 3.25, "Hf92–O187": 3.72, "Hf94–O112": 3.72}, "largest_move_of_a_host_atom_angstrom": {"within 5 Å": 1.79, "beyond": 0.81}, "included_correction_for_periodic_images_eV": 0.99, "near_atoms_angstrom": {"S199": [-0.3, 0.19], "O142": [0.37, -1.16, 1.27], "O134": [-1.68, 0.0, 1.4], "O103": [0.4, 1.12, 1.89], "O187": [0.95, -1.59, -1.56], "O164": [2.46, 0.13, 0.23], "O112": [-1.67, -1.78, -0.61], "Hf80": [1.97, -1.95, 0.0], "O102": [-2.4, 1.3, -0.8], "O122": [0.33, 2.79, -0.52], "Hf54": [-2.13, -0.44, -1.85], "Hf64": [2.09, 2.11, 0.07], "O172": [-0.84, 1.18, -2.74], "O163": [0.3, -3.65, 0.97], "O169": [-1.17, -1.19, -3.46], "Hf51": [-1.64, -3.48, 0.33], "Hf56": [0.57, 2.78, -2.63], "O96": [-1.88, -2.67, 2.31], "Hf82": [0.46, 0.69, 4.05], "Hf49": [-2.77, -0.67, 3.03], "Hf84": [-1.12, 4.21, 0.15], "O184": [2.59, 3.16, 1.75], "Hf93": [-2.74, 2.44, -2.52], "O180": [-1.24, 3.78, -2.21], "O118": [-4.21, -1.13, -1.43], "O146": [2.23, 1.64, 3.77], "O177": [0.4, 4.58, 1.47], "O105": [-3.62, -3.2], "O125": [-0.04, 2.74, 4.14], "O113": [0.79, -4.21, -2.87], "O179": [-3.73, -3.58, 0.09], "Hf68": [1.56, 3.66, 3.41], "O176": [-1.32, -4.97, -1.01], "O152": [-4.5, -1.76, 2.35], "Hf50": [-5.0, -2.05, 0.4], "O132": [1.27, 4.48, -3.33], "O167": [-0.49, -3.25, -4.76], "O111": [-2.19, -5.29, 1.35], "O106": [-6.19, -0.35, 0.78], "Hf88": [-2.64, -5.41, -2.52], "O165": [2.14, -5.39, 3.15], "O149": [3.54, 3.73, 4.16], "O107": [-6.23, -2.76, -1.12], "Hf59": [0.22, -5.17, -4.68], "O120": [-1.8, 5.37, -4.35], "O151": [-6.31, -3.38, 1.34], "O99": [1.57, -4.37, -5.84], "O155": [-0.49, 4.29, -6.29]}}, "higher_forms_without_the_electronic_search": {"HSE06": [{"eV_higher": 0.26, "net_spin_moment_mu_B": 0, "new_bonds_angstrom": {"S16–Hf82": 2.75, "S47–Hf82": 2.84, "Hf52–O143": 2.17, "Hf54–O105": 2.36, "Hf54–O118": 2.15, "Hf58–O159": 2.45, "Hf64–O119": 2.25, "O103–S199": 1.5, "O131–S199": 1.51, "O142–S199": 1.56}, "broken_bonds_angstrom": {"Hf82–O103": 3.14, "Hf82–O131": 3.54, "Hf82–O142": 3.54}}], "r²SCAN": [{"eV_higher": 0.18, "net_spin_moment_mu_B": 0, "new_bonds_angstrom": {"S47–Hf82": 2.87, "Hf54–O105": 2.29, "Hf54–O118": 2.17, "Hf58–O159": 2.39, "Hf64–O119": 2.33, "Hf80–O117": 2.68, "Hf80–O147": 2.39, "Hf80–O171": 2.15, "O103–S199": 1.56, "O134–S199": 1.48, "O142–S199": 1.55}, "broken_bonds_angstrom": {"Hf50–O134": 3.96, "Hf51–O134": 3.76, "Hf54–O134": 3.34, "Hf68–O103": 3.16, "Hf71–O107": 3.16, "Hf80–O112": 3.68, "Hf82–O142": 3.3, "Hf92–O187": 3.79, "Hf94–O112": 3.82}}, {"eV_higher": 0.36, "net_spin_moment_mu_B": 0, "new_bonds_angstrom": {"S31–Hf68": 2.75, "S47–Hf82": 2.94, "Hf49–O142": 2.45, "Hf54–O105": 2.33, "Hf54–O118": 2.17, "Hf58–O159": 2.33, "Hf64–O119": 2.37, "Hf64–O175": 1.98, "Hf64–O177": 2.13, "Hf80–O171": 2.36, "Hf91–O185": 2.35, "O103–S199": 1.51, "O142–S199": 1.55, "O164–S199": 1.59}, "broken_bonds_angstrom": {"S30–Hf70": 3.23, "Hf61–O175": 3.16, "Hf64–O164": 3.51, "Hf68–O103": 3.47, "Hf68–O177": 3.77, "Hf80–O142": 3.27, "Hf85–O150": 2.95, "Hf91–O123": 3.3, "Hf91–O184": 3.52}}]}}, {"charge": "+4", "formation_energy_eV": {"HSE06": -1.97, "HISS": -2.02}, "in_HSE06": {"net_spin_moment_mu_B": 0, "atoms": [{"atom": "S199", "bonds_angstrom": {"O172": 1.589, "O187": 1.601, "Hf54": 2.687, "Hf64": 2.826}, "bond_angles_degrees": [86.7, 100.1, 102.0, 104.7, 105.3, 149.1], "iao_charge": 0.95}, {"atom": "Hf54", "bonds_angstrom": {"O112": 2.054, "O102": 2.058, "O169": 2.087, "O118": 2.088, "O134": 2.123, "O105": 2.502, "S199": 2.687}, "iao_charge": 1.49, "iao_charge_in_the_clean_stack": 1.54}, {"atom": "O172", "bonds_angstrom": {"S199": 1.589, "Hf56": 2.134, "Hf60": 2.308}, "bond_angles_degrees": [102.9, 117.6, 139.1], "iao_charge": -0.76, "iao_charge_in_the_clean_stack": -0.76}, {"atom": "Hf59", "bonds_angstrom": {"O99": 1.939, "O120": 2.059, "O167": 2.066, "O132": 2.097, "O113": 2.124, "O155": 2.448}, "iao_charge": 1.59, "iao_charge_in_the_clean_stack": 1.55}, {"atom": "O180", "bonds_angstrom": {"Hf93": 2.041, "Hf56": 2.123, "Hf84": 2.449, "Hf88": 2.487}, "bond_angles_degrees": [84.5, 87.6, 99.7, 109.6, 126.4, 140.3], "iao_charge": -0.79, "iao_charge_in_the_clean_stack": -0.82}, {"atom": "Hf71", "bonds_angstrom": {"O179": 2.074, "O186": 2.077, "O185": 2.118, "O104": 2.121, "O150": 2.124, "O159": 2.39, "O151": 2.697}, "iao_charge": 1.64, "iao_charge_in_the_clean_stack": 1.58}, {"atom": "O107", "bonds_angstrom": {"Hf65": 2.07, "Hf58": 2.092, "Hf50": 2.093}, "bond_angles_degrees": [103.0, 108.2, 145.2], "iao_charge": -0.76, "iao_charge_in_the_clean_stack": -0.78}, {"atom": "Hf79", "bonds_angstrom": {"O121": 1.899, "O167": 2.013, "O170": 2.091, "O141": 2.103, "O100": 2.134, "O169": 2.44}, "iao_charge": 1.57, "iao_charge_in_the_clean_stack": 1.58}], "new_bonds_angstrom": {"Hf52–O143": 2.55, "Hf54–O105": 2.5, "Hf54–O118": 2.09, "Hf54–S199": 2.69, "Hf58–O159": 2.23, "Hf61–O184": 2.64, "Hf63–O168": 2.81, "Hf64–O119": 2.43, "Hf64–S199": 2.83, "Hf71–O104": 2.12, "Hf80–O117": 2.28, "Hf80–O147": 2.16, "Hf80–O171": 2.41, "Hf84–O180": 2.45, "Hf93–O130": 2.23, "O172–S199": 1.59, "O187–S199": 1.6}, "broken_bonds_angstrom": {"Hf54–O172": 3.04, "Hf59–O180": 3.57, "Hf71–O107": 3.37, "Hf79–O120": 3.27, "Hf80–O112": 3.59, "Hf92–O187": 3.47, "Hf93–O172": 3.36}, "largest_move_of_a_host_atom_angstrom": {"within 5 Å": 1.05, "beyond": 0.74}, "localised_orbitals": [{"eV": -0.83, "spin": "both", "filling": 1.0, "share_on_the_near_atoms": 0.64, "largest_shares": {"S199": 0.28, "O172": 0.1, "O187": 0.09}}], "included_correction_for_periodic_images_eV": 0.37, "near_atoms_angstrom": {"S199": [0.3, 0.31, -1.11], "O142": [0.51, -0.93, 1.66], "O187": [1.26, -0.93, -1.43], "O103": [0.72, 1.98, 1.65], "O164": [2.65, 0.15, 0.53], "O172": [0.13, 1.06, -2.5], "Hf54": [-2.2, -1.5], "O102": [-2.25, 1.33, -0.84], "O112": [-0.96, -2.26, -1.38], "Hf80": [2.09, -1.82, 0.46], "Hf64": [2.04, 2.09, 0.21], "O134": [-2.59, -1.32, 0.47], "Hf82": [0.71, 0.6, 3.15], "O122": [0.57, 3.26, -0.61], "O163": [0.43, -3.44, 0.96], "Hf51": [-1.53, -3.31, 0.28], "O169": [-1.31, -0.86, -3.37], "Hf49": [-2.56, -0.77, 2.6], "Hf56": [0.77, 3.09, -2.61], "O180": [-1.24, 3.67, -2.24], "Hf84": [-1.04, 4.38, 0.1], "Hf93": [-2.9, 2.51, -2.47], "O118": [-4.22, -1.16, -1.51], "Hf60": [-0.44, 0.58, -4.69], "O105": [-3.61, 0.65, -3.12], "O113": [0.68, -4.1, -2.74], "Hf50": [-4.73, -2.04, 0.42], "O179": [-3.62, -3.7, -0.09], "O104": [-3.22, 4.29, -0.74], "O100": [-3.01, -3.38, -3.18], "O167": [-0.51, -3.06, -4.64], "Hf79": [-2.38, -2.38, -4.95], "O132": [1.41, 4.74, -3.44], "Hf65": [4.94, -3.47, -0.04], "O170": [-2.01, -0.48, -5.74], "O185": [-4.95, 3.61, 1.11], "Hf58": [-4.92, -2.82, -2.76], "O141": [-4.26, -1.53, -4.55], "Hf88": [-2.72, -5.33, -2.46], "O107": [-6.09, -2.71, -1.02], "Hf59": [0.16, -5.02, -4.59], "O151": [-6.11, -3.48, 1.34], "O120": [-1.81, 5.46, -4.27], "O150": [-4.33, -5.21, 2.34], "Hf71": [-4.64, -5.47, 0.25], "O159": [-4.83, -4.94, -2.07], "O99": [1.55, -4.39, -5.79], "O155": [-0.59, 4.32, -6.23], "O121": [-2.71, -3.43, -6.5], "O186": [6.06, -5.49, -0.36]}}, "higher_forms_without_the_electronic_search": {"HSE06": [{"eV_higher": 0.5, "net_spin_moment_mu_B": 0, "new_bonds_angstrom": {"S47–Hf82": 3.01, "Hf49–S199": 2.81, "Hf52–O143": 2.32, "Hf54–O105": 2.41, "Hf54–O118": 2.15, "Hf58–O159": 2.47, "Hf64–O119": 2.28, "O103–S199": 1.59, "O142–S199": 1.59}, "broken_bonds_angstrom": {"Hf68–O103": 3.1, "Hf82–O142": 3.13}}], "r²SCAN": [{"eV_higher": 0.14, "net_spin_moment_mu_B": 0, "new_bonds_angstrom": {"Hf54–O105": 2.8, "Hf54–O118": 2.1, "Hf54–S199": 2.62, "Hf58–O159": 2.34, "Hf61–O184": 2.68, "Hf64–O119": 2.41, "Hf64–S199": 2.76, "Hf80–O147": 2.16, "Hf80–O171": 2.48, "Hf92–O145": 2.47, "O172–S199": 1.64, "O187–S199": 1.59}, "broken_bonds_angstrom": {"Hf54–O172": 2.98, "Hf71–O107": 3.09, "Hf92–O187": 3.38}}, {"eV_higher": 0.26, "net_spin_moment_mu_B": 0, "new_bonds_angstrom": {"Hf49–S199": 2.78, "Hf54–O105": 2.35, "Hf54–O118": 2.14, "Hf58–O159": 2.48, "Hf61–O184": 2.63, "Hf64–O119": 2.26, "Hf64–O146": 2.51, "O103–S199": 1.59, "O142–S199": 1.66}, "broken_bonds_angstrom": {"Hf49–O189": 3.22, "Hf68–O103": 3.16}}]}}, {"charge": "+3", "formation_energy_eV": {"HSE06": -0.04, "HISS": 0.07, "r²SCAN": 1.36}, "in_HSE06": {"net_spin_moment_mu_B": 1, "atoms": [{"atom": "S199", "bonds_angstrom": {"O187": 1.601, "Hf54": 2.642, "Hf64": 2.72}, "bond_angles_degrees": [106.3, 106.4, 147.2], "iao_charge": 0.55}, {"atom": "Hf71", "bonds_angstrom": {"O179": 2.014, "O186": 2.05, "O185": 2.07, "O151": 2.15, "O150": 2.179, "O159": 2.311}, "iao_charge": 1.61, "iao_charge_in_the_clean_stack": 1.58}, {"atom": "O107", "bonds_angstrom": {"Hf58": 2.092, "Hf50": 2.099, "Hf65": 2.105}, "bond_angles_degrees": [102.8, 114.1, 142.4], "iao_charge": -0.77, "iao_charge_in_the_clean_stack": -0.78}, {"atom": "Hf80", "bonds_angstrom": {"O182": 2.057, "O164": 2.102, "O147": 2.175, "O187": 2.181, "O142": 2.189, "O117": 2.232, "O171": 2.329, "O163": 2.412}, "iao_charge": 1.52, "iao_charge_in_the_clean_stack": 1.58}, {"atom": "O112", "bonds_angstrom": {"Hf51": 2.029, "Hf54": 2.074, "Hf94": 2.199}, "bond_angles_degrees": [105.5, 108.3, 146.2], "iao_charge": -0.76, "iao_charge_in_the_clean_stack": -0.77}, {"atom": "Hf92", "bonds_angstrom": {"O171": 1.991, "O148": 1.994, "O116": 2.068, "O144": 2.109, "O98": 2.109, "O174": 2.387, "O145": 2.815}, "iao_charge": 1.56, "iao_charge_in_the_clean_stack": 1.55}, {"atom": "O187", "bonds_angstrom": {"S199": 1.601, "Hf80": 2.181, "Hf94": 2.293}, "bond_angles_degrees": [105.8, 112.2, 128.1], "iao_charge": -0.71, "iao_charge_in_the_clean_stack": -0.76}], "new_bonds_angstrom": {"Hf52–O143": 2.36, "Hf54–O105": 2.52, "Hf54–O118": 2.1, "Hf54–S199": 2.64, "Hf58–O159": 2.39, "Hf64–S199": 2.72, "Hf80–O117": 2.23, "Hf80–O147": 2.18, "Hf80–O171": 2.33, "O187–S199": 1.6}, "broken_bonds_angstrom": {"Hf71–O107": 2.94, "Hf80–O112": 3.69, "Hf92–O187": 3.46}, "largest_move_of_a_host_atom_angstrom": {"within 5 Å": 1.06, "beyond": 0.42}, "hirshfeld_spins": {"S199": 0.59, "O172": 0.13, "O187": 0.13}, "hyperfine_couplings_MHz": [{"atom": "S199", "isotope": "S-33", "isotropic": 47.7, "principal_values": [-31.4, -27.4, 202.0]}, {"atom": "O172", "isotope": "O-17", "isotropic": -85.6, "principal_values": [-129.9, -63.6, -63.3]}, {"atom": "O187", "isotope": "O-17", "isotropic": -20.1, "principal_values": [-66.1, 2.1, 3.6]}, {"atom": "O142", "isotope": "O-17", "isotropic": -30.1, "principal_values": [-44.3, -23.0, -22.8]}], "localised_orbitals": [{"eV": -1.13, "spin": "down", "filling": 1.0, "largest_shares": {"S199": 0.31, "O187": 0.1, "O112": 0.07, "O102": 0.05}}, {"eV": -0.67, "spin": "up", "filling": 1.0, "share_on_the_near_atoms": 0.7, "largest_shares": {"S199": 0.35, "O172": 0.14, "O187": 0.09, "O142": 0.06}}, {"eV": 1.77, "spin": "down", "filling": 0.0, "share_on_the_near_atoms": 0.93, "largest_shares": {"S199": 0.55, "O187": 0.12, "O172": 0.12}}], "included_correction_for_periodic_images_eV": 0.21, "near_atoms_angstrom": {"S199": [0.27, 0.16, -0.88], "O142": [0.6, -0.86, 1.74], "O187": [1.26, -1.01, -1.33], "O103": [0.69, 1.98, 1.71], "Hf54": [-2.16, -0.6, -1.59], "O164": [2.7, 0.28, 0.52], "O102": [-2.33, 1.28, -0.85], "Hf64": [1.84, 2.13, 0.15], "O112": [-0.96, -2.28, -1.38], "Hf80": [2.17, -1.76, 0.5], "O134": [-2.55, -1.28, 0.44], "O172": [-0.6, 1.42, -2.82], "O122": [0.31, 3.17, -0.76], "Hf82": [0.75, 0.64, 3.24], "O163": [0.46, -3.38, 0.99], "Hf51": [-1.52, -3.26, 0.3], "Hf49": [-2.55, -0.66, 2.56], "Hf94": [0.43, -2.22, -3.09], "O171": [4.02, -1.54], "O182": [2.63, -3.54, -0.42], "O147": [2.38, -2.96, 2.3], "O117": [4.24, -1.9, 1.32], "O148": [3.58, 0.06, -3.54], "Hf50": [-4.65, -1.9, 0.4], "O144": [2.58, -2.81, -3.38], "O179": [-3.61, -3.63, 0.03], "Hf92": [4.29, -1.68, -2.87], "O145": [5.31, 0.58, -1.55], "Hf65": [4.9, -3.44, -0.05], "O185": [-4.78, 3.91, 1.04], "Hf58": [-4.93, -2.8, -2.73], "O174": [4.63, -3.9, -2.06], "O107": [-6.02, -2.74, -0.95], "O98": [4.49, -2.11, -4.93], "O150": [-4.3, -5.03, 2.46], "Hf71": [-4.92, -5.12, 0.38], "O151": [-6.07, -3.59, 1.35], "O116": [6.28, -1.31, -3.25], "O159": [-4.78, -5.05, -1.93], "O186": [5.9, -5.41, -0.41]}}, "change of HSE06's formation energy in a cell of twice the area, eV": 0.06, "higher_forms_without_the_electronic_search": {"r²SCAN": [{"eV_higher": 0.5, "net_spin_moment_mu_B": 1, "new_bonds_angstrom": {"Hf49–S199": 2.93, "Hf54–O105": 2.5, "Hf54–O118": 2.11, "Hf58–O159": 2.52, "Hf61–O184": 2.62, "Hf64–O119": 2.26, "Hf64–O146": 2.53, "O103–S199": 1.63}, "broken_bonds_angstrom": {"Hf49–O189": 3.32, "Hf68–O103": 3.04}}, {"eV_higher": 0.75, "net_spin_moment_mu_B": 1, "new_bonds_angstrom": {"Hf49–S199": 2.9, "Hf54–O105": 2.41, "Hf54–O118": 2.16, "Hf58–O159": 2.49, "Hf64–O119": 2.36, "O142–S199": 1.69}}]}}, {"charge": "+2", "formation_energy_eV": {"HSE06": 0.7, "HISS": 0.92, "r²SCAN": 1.92}, "in_HSE06": {"net_spin_moment_mu_B": 0, "atoms": [{"atom": "S199", "bonds_angstrom": {"O187": 1.668, "Hf64": 2.618, "Hf54": 2.63, "Hf56": 2.902}, "bond_angles_degrees": [73.2, 106.2, 107.3, 107.4, 124.4, 137.3], "iao_charge": 0.18}, {"atom": "Hf53", "bonds_angstrom": {"O183": 1.994, "O110": 1.997, "O157": 2.043, "O124": 2.066, "O120": 2.143}, "iao_charge": 1.6, "iao_charge_in_the_clean_stack": 1.6}, {"atom": "O155", "bonds_angstrom": {"H191": 0.968, "Hf70": 2.248, "Hf59": 2.253}, "bond_angles_degrees": [101.0, 105.0, 117.6], "iao_charge": -0.84, "iao_charge_in_the_clean_stack": -0.85}, {"atom": "Hf54", "bonds_angstrom": {"O102": 2.022, "O169": 2.073, "O112": 2.103, "O134": 2.119, "O118": 2.21, "S199": 2.63}, "iao_charge": 1.52, "iao_charge_in_the_clean_stack": 1.54}, {"atom": "O172", "bonds_angstrom": {"Hf60": 2.048, "Hf93": 2.052, "Hf56": 2.151}, "bond_angles_degrees": [105.0, 108.9, 134.9], "iao_charge": -0.77, "iao_charge_in_the_clean_stack": -0.76}, {"atom": "Hf59", "bonds_angstrom": {"O99": 1.958, "O120": 2.075, "O167": 2.095, "O113": 2.121, "O132": 2.121, "O155": 2.253}, "iao_charge": 1.58, "iao_charge_in_the_clean_stack": 1.55}, {"atom": "O180", "bonds_angstrom": {"Hf93": 2.105, "Hf56": 2.157, "Hf88": 2.209, "Hf84": 2.279}, "bond_angles_degrees": [93.3, 93.5, 102.8, 106.7, 107.9, 148.5], "iao_charge": -0.77, "iao_charge_in_the_clean_stack": -0.82}, {"atom": "Hf65", "bonds_angstrom": {"O117": 2.035, "O107": 2.077, "O174": 2.12, "O171": 2.121, "O151": 2.147, "O123": 2.156, "O186": 2.353}, "iao_charge": 1.54, "iao_charge_in_the_clean_stack": 1.53}], "new_bonds_angstrom": {"Hf54–O118": 2.21, "Hf54–S199": 2.63, "Hf56–S199": 2.9, "Hf58–O159": 2.32, "Hf64–O119": 2.36, "Hf64–S199": 2.62, "Hf71–O104": 2.16, "Hf80–O147": 2.27, "Hf84–O180": 2.28, "Hf93–O130": 2.22, "O187–S199": 1.67}, "broken_bonds_angstrom": {"Hf53–O155": 3.07, "Hf54–O172": 2.87, "Hf59–O180": 3.54, "Hf65–O182": 2.9, "Hf71–O107": 3.31, "Hf79–O120": 3.32, "Hf92–O187": 3.02, "Hf93–O157": 3.06}, "largest_move_of_a_host_atom_angstrom": {"within 5 Å": 0.97, "beyond": 0.74}, "localised_orbitals": [{"eV": -0.87, "spin": "both", "filling": 1.0, "share_on_the_near_atoms": 0.66, "largest_shares": {"S199": 0.28, "O187": 0.08, "O153": 0.07, "O122": 0.06}}, {"eV": -0.6, "spin": "both", "filling": 1.0, "share_on_the_near_atoms": 0.78, "largest_shares": {"S199": 0.38, "O172": 0.12, "O187": 0.1}}], "included_correction_for_periodic_images_eV": 0.08, "near_atoms_angstrom": {"S199": [0.57, 0.33, -1.31], "O142": [0.21, -0.94, 1.81], "Hf80": [1.38, -1.78, 0.22], "O112": [-0.55, -2.13, -0.96], "Hf54": [-1.9, -0.57, -1.35], "O187": [1.56, -0.94, -1.75], "O103": [0.71, 1.87, 1.67], "O164": [2.61, -0.09, 0.56], "O102": [-2.24, 1.3, -0.66], "Hf64": [2.02, 1.91, 0.19], "O134": [-2.56, -1.33, 0.51], "O122": [0.45, 3.05, -0.58], "Hf82": [0.66, 3.23], "O172": [-1.09, 1.62, -3.02], "O169": [-1.28, -1.02, -3.28], "O163": [0.31, -3.5, 1.19], "Hf51": [-1.6, -3.34, 0.43], "Hf49": [-2.55, -0.78, 2.68], "Hf56": [0.56, 2.93, -2.6], "Hf93": [-2.82, 2.49, -2.32], "O118": [-4.05, -1.06, -1.57], "Hf84": [-1.05, 4.36, 0.12], "O180": [-1.29, 3.92, -2.11], "O171": [4.27, -1.75, -0.97], "Hf60": [-0.56, 0.63, -4.73], "O113": [0.63, -4.1, -2.84], "O117": [4.64, -2.06, 1.33], "O167": [-0.51, -3.07, -4.75], "O132": [1.21, 4.64, -3.37], "O157": [-2.15, 2.23, -5.3], "Hf65": [5.07, -3.49, -0.06], "O110": [-3.69, 3.97, -3.4], "Hf88": [-2.66, -5.37, -2.43], "O123": [4.07, -4.94, 1.17], "O174": [4.59, -4.21, -2.0], "O107": [-5.95, -2.74, -1.04], "Hf59": [0.13, -5.06, -4.66], "O151": [-5.95, -3.64, 1.29], "Hf70": [1.19, 2.69, -6.46], "O120": [-1.86, 5.41, -4.34], "Hf53": [-3.15, 4.01, -5.32], "O99": [1.51, -4.36, -5.86], "O155": [-0.26, 4.4, -6.27], "O124": [-4.62, 2.6, -5.67], "O186": [6.1, 5.41], "H191": [-0.12, 4.94, -7.07], "O183": [-4.27, 5.38, -6.24]}}, "higher_forms_without_the_electronic_search": {"HSE06": [{"eV_higher": 0.09, "net_spin_moment_mu_B": 0, "new_bonds_angstrom": {"Hf52–O143": 2.5, "Hf54–O105": 2.71, "Hf54–O118": 2.19, "Hf54–S199": 2.66, "Hf58–O159": 2.46, "Hf64–S199": 2.75, "Hf80–O117": 2.22, "Hf80–O147": 2.21, "Hf80–O171": 2.61, "O187–S199": 1.68}, "broken_bonds_angstrom": {"Hf80–O112": 3.67, "Hf92–O187": 3.18}}], "r²SCAN": [{"eV_higher": 0.16, "net_spin_moment_mu_B": 0, "new_bonds_angstrom": {"Hf54–O118": 2.29, "Hf54–S199": 2.75, "Hf58–O159": 2.58, "Hf61–O184": 2.82, "Hf64–O119": 2.45, "Hf64–S199": 2.83, "Hf80–O147": 2.31, "Hf93–O130": 2.56, "O187–S199": 1.71}}, {"eV_higher": 0.23, "net_spin_moment_mu_B": 0, "new_bonds_angstrom": {"Hf54–O118": 2.17, "Hf54–S199": 2.62, "Hf58–O159": 2.42, "Hf61–O184": 2.82, "Hf64–O119": 2.4, "Hf64–S199": 2.61, "Hf80–O147": 2.29, "O187–S199": 1.69}, "broken_bonds_angstrom": {"Hf54–O172": 2.9, "Hf71–O107": 2.95, "Hf92–O187": 3.13}}, {"eV_higher": 0.49, "net_spin_moment_mu_B": 0, "new_bonds_angstrom": {"Hf54–O105": 2.82, "Hf54–O118": 2.24, "Hf54–S199": 2.62, "Hf58–O159": 2.56, "Hf64–O119": 2.46, "Hf64–S199": 2.68, "O142–S199": 1.73}}, {"eV_higher": 0.57, "net_spin_moment_mu_B": 0, "new_bonds_angstrom": {"Hf49–S199": 2.99, "Hf54–O118": 2.28, "Hf61–O184": 2.53, "Hf64–O119": 2.28, "Hf64–O146": 2.43, "O103–S199": 1.7}, "broken_bonds_angstrom": {"Hf49–O189": 3.32, "Hf68–O103": 3.17}}, {"eV_higher": 1.49, "net_spin_moment_mu_B": 2, "new_bonds_angstrom": {"Hf54–O105": 2.64, "Hf54–O118": 2.13, "Hf54–S199": 2.6, "Hf58–O159": 2.48, "Hf61–O184": 2.74, "Hf64–O119": 2.34, "Hf64–S199": 2.61, "Hf80–S199": 2.77}}]}}, {"charge": "+1", "formation_energy_eV": {"HSE06": 3.12, "HISS": 3.52, "r²SCAN": 3.75}, "in_HSE06": {"net_spin_moment_mu_B": 1, "atoms": [{"atom": "S199", "bonds_angstrom": {"Hf54": 2.579, "Hf64": 2.59, "Hf80": 2.633}, "bond_angles_degrees": [91.7, 127.6, 140.3], "iao_charge": -0.19}, {"atom": "O187", "bonds_angstrom": {"Hf94": 2.077, "Hf80": 2.086, "Hf92": 2.546}, "bond_angles_degrees": [101.7, 113.9, 130.2], "iao_charge_in_the_clean_stack": -0.76}, {"atom": "Hf49", "bonds_angstrom": {"O131": 2.021, "O96": 2.06, "O152": 2.099, "O115": 2.139, "O134": 2.152, "O109": 2.174}, "iao_charge": 1.6, "iao_charge_in_the_clean_stack": 1.61}, {"atom": "O189", "bonds_angstrom": {"H196": 0.963, "Hf81": 2.08, "Hf82": 2.126}, "bond_angles_degrees": [100.6, 124.3, 132.6], "iao_charge": -0.78, "iao_charge_in_the_clean_stack": -0.79}, {"atom": "Hf80", "bonds_angstrom": {"O187": 2.086, "O182": 2.136, "O164": 2.136, "O163": 2.165, "O142": 2.222, "O147": 2.301, "O117": 2.391, "S199": 2.633}, "iao_charge": 1.49, "iao_charge_in_the_clean_stack": 1.58}, {"atom": "O112", "bonds_angstrom": {"Hf51": 2.039, "Hf54": 2.078, "Hf94": 2.139}, "bond_angles_degrees": [104.8, 108.9, 144.4], "iao_charge": -0.75, "iao_charge_in_the_clean_stack": -0.77}, {"atom": "Hf81", "bonds_angstrom": {"O136": 1.959, "O147": 2.014, "O142": 2.029, "O189": 2.08, "O97": 2.092}, "iao_charge": 1.57, "iao_charge_in_the_clean_stack": 1.51}, {"atom": "O96", "bonds_angstrom": {"Hf49": 2.06, "Hf78": 2.154, "Hf51": 2.302}, "bond_angles_degrees": [94.8, 108.4, 131.8], "iao_charge": -0.84, "iao_charge_in_the_clean_stack": -0.81}], "new_bonds_angstrom": {"Hf54–O105": 2.65, "Hf54–O118": 2.2, "Hf54–S199": 2.58, "Hf64–S199": 2.59, "Hf80–O117": 2.39, "Hf80–O147": 2.3, "Hf80–S199": 2.63}, "broken_bonds_angstrom": {"Hf49–O189": 3.39, "Hf80–O112": 3.54, "Hf81–O96": 2.93, "Hf81–O163": 3.09, "Hf82–O136": 3.52}, "largest_move_of_a_host_atom_angstrom": {"within 5 Å": 0.86, "beyond": 1.11}, "hirshfeld_spins": {"S199": 0.58, "O187": 0.27}, "hyperfine_couplings_MHz": [{"atom": "O187", "isotope": "O-17", "isotropic": -81.0, "principal_values": [-174.1, -35.1, -33.9]}, {"atom": "S199", "isotope": "S-33", "isotropic": 41.0, "principal_values": [-25.6, -25.3, 174.0]}, {"atom": "O103", "isotope": "O-17", "isotropic": -9.7, "principal_values": [-17.2, -6.0, -5.9]}, {"atom": "O102", "isotope": "O-17", "isotropic": -9.8, "principal_values": [-15.2, -7.1, -7.1]}], "localised_orbitals": [{"eV": -0.79, "spin": "up", "filling": 1.0, "share_on_the_near_atoms": 0.74, "largest_shares": {"S199": 0.44, "O172": 0.09, "O142": 0.07}}, {"eV": -0.74, "spin": "down", "filling": 1.0, "share_on_the_near_atoms": 0.56, "largest_shares": {"S199": 0.24, "O112": 0.13, "O164": 0.04}}, {"eV": -0.55, "spin": "down", "filling": 1.0, "share_on_the_near_atoms": 0.86, "largest_shares": {"S199": 0.52, "O172": 0.08}}, {"eV": -0.13, "spin": "up", "filling": 1.0, "largest_shares": {"S199": 0.49, "O187": 0.24}}, {"eV": 2.35, "spin": "down", "filling": 0.0, "largest_shares": {"S199": 0.53, "O187": 0.23}}], "included_correction_for_periodic_images_eV": -0.01, "near_atoms_angstrom": {"S199": [0.25, 0.01, -0.47], "O142": [1.07, -0.88, 2.21], "Hf54": [-2.01, -0.51, -1.61], "Hf64": [1.8, 2.01, 0.08], "Hf80": [2.04, -1.72, 0.4], "O103": [0.67, 2.06, 1.7], "O134": [-2.49, -1.24, 0.38], "O102": [-2.35, 1.33, -0.88], "O112": [-0.92, -2.27, -1.46], "O187": [1.88, -1.39, -1.66], "O164": [2.84, 0.26, 0.42], "O172": [-0.65, 1.42, -2.84], "O122": [0.33, 3.19, -0.77], "O163": [0.6, -3.3, 0.69], "Hf82": [0.7, 0.82, 3.27], "Hf51": [-1.39, -3.19, 0.29], "O131": [-1.42, 3.13], "Hf49": [-2.54, -0.63, 2.45], "Hf94": [0.53, -2.16, -3.03], "O96": [-1.6, -2.46, 2.47], "O115": [-3.87, 0.83, 1.63], "Hf81": [1.11, -2.37, 3.58], "O147": [2.48, -3.01, 2.25], "O182": [2.86, -3.5, -0.45], "O189": [0.13, -0.8, 4.53], "O117": [4.29, -1.9, 1.2], "O152": [-4.3, -1.77, 2.32], "Hf92": [4.08, -1.6, -2.92], "H196": [-0.24, -0.69, 5.41], "O136": [2.74, -1.77, 4.48], "O109": [-3.88, -0.08, 4.07], "O97": [-0.23, -3.86, 4.19], "Hf78": [-2.2, -4.38, 3.25]}}, "change of HSE06's formation energy in a cell of twice the area, eV": -0.12, "higher_forms_without_the_electronic_search": {"HSE06": [{"eV_higher": 0.06, "net_spin_moment_mu_B": 1, "new_bonds_angstrom": {"Hf54–O118": 2.21, "Hf54–S199": 2.51, "Hf64–O119": 2.4, "Hf64–S199": 2.57, "Hf80–S199": 2.58}}], "r²SCAN": [{"eV_higher": 0.11, "net_spin_moment_mu_B": 1, "new_bonds_angstrom": {"Hf54–O105": 2.59, "Hf54–O118": 2.19, "Hf54–S199": 2.58, "Hf64–S199": 2.59, "Hf80–O117": 2.41, "Hf80–O147": 2.31, "Hf80–S199": 2.63}, "broken_bonds_angstrom": {"Hf49–O189": 3.31, "Hf80–O112": 3.55, "Hf81–O96": 2.89, "Hf81–O163": 3.06, "Hf82–O136": 3.46}}]}}, {"charge": "0", "formation_energy_eV": {"HSE06": 4.27, "HISS": 4.76, "r²SCAN": 4.71}, "in_HSE06": {"net_spin_moment_mu_B": 0, "atoms": [{"atom": "S199", "bonds_angstrom": {"Hf54": 2.503, "Hf64": 2.545, "Hf80": 2.624}, "bond_angles_degrees": [88.9, 121.7, 132.3], "iao_charge": -0.5}, {"atom": "Hf49", "bonds_angstrom": {"O131": 2.042, "O96": 2.054, "O115": 2.114, "O152": 2.122, "O134": 2.152, "O109": 2.195}, "iao_charge": 1.57, "iao_charge_in_the_clean_stack": 1.61}, {"atom": "O189", "bonds_angstrom": {"H196": 0.956, "Hf81": 2.109, "Hf82": 2.133}, "bond_angles_degrees": [100.1, 123.7, 128.5], "iao_charge": -0.78, "iao_charge_in_the_clean_stack": -0.79}, {"atom": "Hf80", "bonds_angstrom": {"O187": 2.104, "O164": 2.109, "O182": 2.146, "O163": 2.153, "O142": 2.286, "O147": 2.382, "O117": 2.54, "S199": 2.624}, "iao_charge": 1.5, "iao_charge_in_the_clean_stack": 1.58}, {"atom": "O112", "bonds_angstrom": {"Hf51": 2.043, "Hf54": 2.089, "Hf94": 2.104}, "bond_angles_degrees": [105.2, 106.9, 146.8], "iao_charge": -0.75, "iao_charge_in_the_clean_stack": -0.77}, {"atom": "Hf81", "bonds_angstrom": {"O136": 1.947, "O147": 2.007, "O142": 2.008, "O97": 2.106, "O189": 2.109}, "iao_charge": 1.55, "iao_charge_in_the_clean_stack": 1.51}, {"atom": "O96", "bonds_angstrom": {"Hf49": 2.054, "Hf78": 2.165, "Hf51": 2.3}, "bond_angles_degrees": [94.3, 107.0, 133.6], "iao_charge": -0.84, "iao_charge_in_the_clean_stack": -0.81}, {"atom": "O163", "bonds_angstrom": {"Hf51": 2.034, "Hf61": 2.116, "Hf80": 2.153}, "bond_angles_degrees": [95.2, 123.8, 139.2], "iao_charge": -0.77, "iao_charge_in_the_clean_stack": -0.76}], "new_bonds_angstrom": {"Hf54–O118": 2.33, "Hf54–S199": 2.5, "Hf64–S199": 2.54, "Hf80–O117": 2.54, "Hf80–O147": 2.38, "Hf80–S199": 2.62}, "broken_bonds_angstrom": {"Hf49–O189": 3.56, "Hf80–O112": 3.38, "Hf81–O96": 3.01, "Hf81–O163": 3.09, "Hf82–O136": 3.59}, "largest_move_of_a_host_atom_angstrom": {"within 5 Å": 0.93, "beyond": 1.22}, "localised_orbitals": [{"eV": -0.64, "spin": "both", "filling": 1.0, "share_on_the_near_atoms": 0.77, "largest_shares": {"S199": 0.37, "O112": 0.07}}, {"eV": -0.29, "spin": "both", "filling": 1.0, "share_on_the_near_atoms": 0.57, "largest_shares": {"S199": 0.35}}, {"eV": 0.24, "spin": "both", "filling": 1.0, "largest_shares": {"S199": 0.59}}], "included_correction_for_periodic_images_eV": -0.01, "near_atoms_angstrom": {"S199": [0.0, 0.0, 0.0], "Hf54": [-1.89, -0.48, -1.56], "Hf64": [1.67, 1.91, 0.13], "Hf80": [1.98, -1.69, 0.32], "O142": [1.24, -0.84, 2.31], "O112": [-0.83, -2.27, -1.45], "O164": [2.84, 0.24, 0.38], "O134": [-2.55, -1.29, 0.32], "O103": [0.68, 2.16, 1.83], "O102": [-2.44, 1.34, -0.92], "O187": [2.03, -1.41, -1.76], "O172": [-0.67, 1.35, -2.78], "O122": [0.28, 3.15, -0.75], "O163": [0.59, -3.29, 0.72], "Hf49": [-2.49, -0.58, 2.35], "Hf51": [-1.39, -3.19, 0.29], "Hf82": [0.72, 0.83, 3.34], "O131": [-1.39, 3.22], "Hf94": [0.56, -2.19, -3.02], "O96": [-1.59, -2.43, 2.45], "O115": [-3.84, 0.87, 1.62], "Hf81": [1.19, -2.38, 3.61], "O147": [2.52, -3.0, 2.24], "O182": [2.86, -3.49, -0.45], "O189": [0.24, -0.8, 4.63], "O117": [4.36, -1.92, 1.19], "O152": [-4.27, -1.74, 2.28], "H196": [-0.55, -0.83, 5.18], "Hf61": [2.08, -4.74, 1.09], "O109": [-3.82, -0.12, 4.04], "O136": [2.81, -1.83, 4.53], "O97": [-0.23, -3.81, 4.2], "Hf78": [-2.19, -4.35, 3.24]}}, "change of HSE06's formation energy in a cell of twice the area, eV": -0.1, "higher_forms_without_the_electronic_search": {"HSE06": [{"eV_higher": 0.2, "net_spin_moment_mu_B": 0, "new_bonds_angstrom": {"Hf54–O118": 2.37, "Hf54–S199": 2.39, "Hf64–O119": 2.55, "Hf64–S199": 2.46, "Hf80–S199": 2.49}}], "r²SCAN": [{"eV_higher": 0.08, "net_spin_moment_mu_B": 0, "new_bonds_angstrom": {"Hf54–O118": 2.35, "Hf54–S199": 2.39, "Hf64–O119": 2.54, "Hf64–S199": 2.46, "Hf80–S199": 2.5}}]}}], "to_add_to_HSE06's_formation_energies_eV": {"with S from monolayer MoS₂ that is in equilibrium with the element Mo": 1.45, "with O from amorphous HfO₂ that is in equilibrium with the element Hf": -5.25}, "charges_tried_and_not_held": {"HSE06": {"+5": "a hole lay in the stack's own filled states, wholly or in part"}, "r²SCAN": {"+5": "a hole lay in the stack's own filled states, wholly or in part"}}, "agreement_of_the_functionals": {"formation_energies_of_one_sign": "4 of 6"}, "run_times": ["r²SCAN relaxation in our DFT code, 32 runs (198 atoms): 98 to 1,323 s each on 16 vCPUs (AMD EPYC, AMD EPYC 9755, Intel Xeon, Intel Xeon 6975P-C, Intel Xeon Platinum 8375C).", "search of the defect's forms with the learned potential PET-MAD, 2 runs (198 atoms): 210 to 262 s each on 16 vCPUs (AMD EPYC).", "r²SCAN single point with a search for lower states in our DFT code, 6 runs (198 atoms): 243 to 959 s each on 16 vCPUs (AMD EPYC, Intel Xeon, Intel Xeon 6975P-C).", "r²SCAN rough single points on the proposed forms in our DFT code, 5 runs (198 atoms): 97 to 276 s each on 16 vCPUs (AMD EPYC, Intel Xeon, Intel Xeon Platinum 8488C).", "relaxations with a learned potential, and not DFT, 10 runs (198 atoms): 8 to 17 s each on one shared H100.", "r²SCAN relaxation in our DFT code, 30 runs (198 atoms): 16 to 66 s each on one H100.", "r²SCAN single point with a search for lower states in our DFT code, 3 runs (198 atoms): 19 to 28 s each on one H100.", "HSE06 relaxation in our DFT code (198 atoms): 648 s on 16 vCPUs (AMD EPYC).", "HSE06 single point with a search for lower states in our DFT code (198 atoms): 58 s on one H200.", "HSE06 relaxation in our DFT code, 18 runs (198 to 396 atoms): 21 to 138 s each on one H100.", "HSE06 single point with a search for lower states in our DFT code, 9 runs (198 atoms): 53 to 258 s each on one H100.", "HISS single point with a search for lower states in our DFT code, 7 runs (198 atoms): 71 to 95 s each on one H100.", "TASK single point with a search for lower states in our DFT code, 6 runs (198 atoms): 19 to 37 s each on one H100.", "TASK single point with a search for lower states in our DFT code (198 atoms): 451 s on 16 vCPUs (AMD EPYC).", "HSE06 relaxation in our DFT code (396 atoms): 50 s on one H200."]}